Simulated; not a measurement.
{"film": "amorphous Ga–Zn oxide (Ga:Zn = 1:1)", "defect": "one H in an oxygen vacancy", "method": "Plane-wave PAW DFT in our DFT code, at the one k-point (¼, ¼, ¼) and at the film's own fixed lattice. r²SCAN found the structures, with the middle of a smooth cutoff at 330 eV in the searches and then at 540 eV. HSE06, DD-PBE0 and HISS are single points at those structures, at 510 eV. DD-PBE0 has 1/ε∞ = 0.306 of exact exchange, by the film's calculated ε∞, and HISS is a double range-separated hybrid. An even number of electrons was relaxed without spin, and then tested for a lower magnetic state in r²SCAN, but in the hybrids only at saddles with a narrow gap. \"HSE06, relaxed\" is no single point, but has each structure converged again in HSE06. At each charge DFT relaxed starting structures about the site, and for a full shell that stayed there a learned potential proposed more. The lowest form at the site was taken, which needn't be the lowest in the cell. Where hops were searched, it then settled, step by step, into any lower minimum that it reaches with its electrons kept, either over less than 0.2 eV or, if that minimum is no hop away, by a way no higher than its lowest hop. Values are for the settled form unless they say otherwise. Only forms with the H on metal were searched, and a hydroxyl beside trapped electrons may lie lower. Further electrons count as the defect's if a metal within 4.2 Å of the H has a good share of them, so their trap may be a new bond beside it. Some starts at −1 moved metals or an O by 1 to 3 Å to make room for one, and how fast such a form arises is unknown. The learned potential followed up only the first round of those starts, and only where that gave a new or lower form. A formation energy has the Fermi level at the conduction edge, counts O from ½O₂ and H from ½H₂ at rest, and has Kumagai and Oba's correction for a charge's images. A level (q/q′) is the Fermi level at which those charges tie. Levels are counted from the same method's conduction edge in the perfect cell, with its atoms at rest, so a negative one is in the gap and a positive one in the band. A hop moves an O or H by over 1.5 Å to another site, or changes what an H is bonded to. It keeps any trapped electrons at every minimum and saddle on its way, and in r²SCAN has a barrier back of at least 0.15 eV. Its barrier is r²SCAN's highest saddle over the start, with no zero-point energy or correction for images. Where it has several, those within 0.1 eV of that one were tested too, and some lower ones, as where its prefactor is large. Its rate adds the waiting time over any of them that lengthens the wait by a quarter or more in some method. An untested one may still be the slowest. A rate is along that one way, and counts no time in any minimum but the start. A hop's end may fall further. A single hop may be undone, so these aren't the activation energies of diffusion. Rates are from harmonic transition-state theory with quantum modes and no thermal expansion, times Skodje and Truhlar's tunnelling factor for a parabolic barrier. A prefactor is one saddle's rate divided by exp(−barrier/kT), so it includes the zero-point energy, which the barrier leaves out. Every method's rate has r²SCAN's prefactor, in which any other mode within 15 cm⁻¹ of zero counts as 15. A site that has no such form, as one that traps nothing, has no value. A hop is a site's lowest of its sort in r²SCAN, even where the defect would sooner ionise. A site has no value where none of that sort was converged, and may have none where its search suggests a lower one, so those that have one needn't be typical. Nor has it one in a method in which the hop is shallow, with a filled level at its start or a counted saddle over the conduction edge or within 0.3 eV of it. Two sites of a cell that give the same values, as where they lead to one form, count once. Each quantity is over the sites that have it in all the methods shown, and a method that lacks over a fifth of its sites isn't shown. Sites are grouped by the metals about the vacant site, the hydroxyl's O or the hydride, and for a level about the O that was taken out.", "film's_making": "The film is modelled by 8 cubic, periodic and stoichiometric cells of 162 atoms, with no surface and no hydrogen of their own. A learned potential cooled each from a melt, at 10 K/ps from 1,900 to 700 K, at no pressure. r²SCAN relaxed the cells to zero pressure, though a cube keeps a shear stress of about 1 GPa, and aged them: it put a vacancy (neutral, and +2) or a proton at each O, or a hydride beside each metal atom, relaxed, undid that and relaxed again, and kept any form that was over 0.04 eV lower with no O–O or metal–metal bond. A wider search can still find lower ones. A sputtered or ALD film isn't made so, and its structure may differ.", "known_errors": {"levels": "At 34 sites r²SCAN's search was repeated with twice the effort and another seed. Of their 60 forms, 49 kept their energy within 0.05 eV. Seven came out lower, by up to 0.4 eV (about 30% of r²SCAN's gap), and four higher, by up to 0.75. Forms in five compositions were relaxed again in cells eight times as large, in r²SCAN at the lower cutoff and with no new search. Some bare vacancies then gave their electrons to the band, and fell by 0.4 to 1.5 eV (30% of r²SCAN's gap or more), so the small cell can hold forms that a film wouldn't. They were all three neutral ones whose filled level lay within 0.3 eV of the conduction edge, three of 13 from there to 0.7, and seven of nine at +1 within 0.6, but none of 13 deeper forms. With electrons kept at the defect, 39 levels moved by 0.05 eV (root mean square; 4% of that gap), and 81 formation energies by 0.06, but 20 others, in which more than five atoms move over 0.5 Å, by 0.18 (15%). At the same structures, 16 r²SCAN levels differed in VASP by 0.04 eV, and 40 formation energies by 0.07 (root mean squares; 3 and 5% of the gap). From each method's conduction edge, 29 levels lay on average 0.57 eV higher in r²SCAN than in the RPA with G₀W₀'s edge, and 0.40 higher in HSE06 (19 and 14% of G₀W₀'s gap). DD-PBE0's and HISS's differed from the RPA's by 2 and 5% of it (root mean squares), though their gaps are 17% wider. Those tests were made before starts that rearrange the film were added at −1. With about twice the starts, that form's energy then stayed within 0.05 eV at 11 of 16 sites, fell at two, by up to 0.7 eV (about half of r²SCAN's gap), and rose at three, by up to 0.5. In cells eight times as large, 20 forms with two electrons trapped beside one H were relaxed again too. Five of the nine whose filled level lay over r²SCAN's conduction edge or within 0.3 eV of it gave them to the band, but none of 11 deeper ones. With their electrons kept, their levels moved by 0.05 eV (root mean square; 3% of r²SCAN's gap). ", "hops": "At 34 sites r²SCAN's search was repeated with twice the effort and another seed. Of their 50 lowest barriers, 37 stayed within 0.05 eV. The rest moved by a median of 24%, and three several-fold, mostly as the defect began in another form. At the full cutoff and with opposite finite differences, 12 hops' r²SCAN prefactors moved by 0.08 of a decade (root mean square; 20%), but the harmonic approximation itself wasn't tested. Converged again in cells eight times as large, in r²SCAN at the lower cutoff, 61 barriers moved by 0.10 eV (root mean square; 12% of their mean), and most where the defect rearranges the film widely. Nine more had saddles whose filled level lay over r²SCAN's conduction edge or within 0.3 eV of it, and at least four of those ionised. Even with their electrons kept at the defect, the nine fell by 25% on average (17% in HSE06 at those structures), and two by over 75%. At the same structures, 31 r²SCAN barriers differed in VASP by 0.05 eV (root mean square; 6%). Against the RPA at the same structures, 36 barriers of defects with H were on average 12% lower in r²SCAN, and 7 to 8% in HSE06 and DD-PBE0, while HISS's scattered by 12%. For 24 of bare vacancies, the root mean square difference was 5% in HSE06 and DD-PBE0, 10% in r²SCAN and 14% in HISS."}, "lab_check": {"levels": "We found no measured thermodynamic level or formation energy of this defect in an amorphous film, so those and their trends with composition are unchecked. In crystalline ZnO, r²SCAN makes H on an O site a shallow donor, as is observed. Five of hydrogen's harmonic wavenumbers in crystalline ZnO and In₂O₃ were 5.3% from measured ones in r²SCAN (root mean square, with the stretches' anharmonicity taken out), which just misses our bar of 5%. This defect's two were 8% low and 5% high. HSE06's gap of amorphous InGaZnO₄ is 21% under measured ones, and DD-PBE0's and HISS's are 8 to 9% over.", "hops": "We found no measured barrier or rate that is known to be this defect's, so these values are unchecked. Models of films' anneals and transistors' drift that were built on like calculations have missed their tests against measurements."}, "density_g/cm³": 5.17, "sites": "24 in 8 cells, each chosen at random, apart from its cell's others", "the level (+1/−1) from the conduction edge, in eV": {"sites": 23, "note": "At 1 of those 23 sites it rests on a form that is shallow in r²SCAN, with a filled level over the conduction edge or within 0.3 eV of it, and half or more of such forms ionised in a larger cell."}, "the level (+1/−1) from the conduction edge once each charge has made the most downhill of its lowest few hops, if any, in eV": {"sites": 23, "note": "At 1 of those 23 sites it rests on a form that is shallow in r²SCAN, with a filled level over the conduction edge or within 0.3 eV of it, and half or more of such forms ionised in a larger cell."}, "the formation energy at charge +1, in eV": {"sites": 24}, "the formation energy at charge −1, in eV": {"sites": 23, "note": "At 1 of those 23 sites it rests on a form that is shallow in r²SCAN, with a filled level over the conduction edge or within 0.3 eV of it, and half or more of such forms ionised in a larger cell."}, "the trapped electrons' Kohn–Sham level, where it's the highest filled one, at charge −1, from the conduction edge, in eV": {"sites": 23, "note": "It leaves out any site whose level is buried in the valence band in one of these methods, and so may be too shallow. At 1 of those 23 sites it rests on a form that is shallow in r²SCAN, with a filled level over the conduction edge or within 0.3 eV of it, and half or more of such forms ionised in a larger cell."}, "the energy of filling the same site's vacancy from H₂, from charge 0 to +1, for each H and with electrons at the conduction edge, in eV": {"sites": 22}, "the energy of filling the same site's vacancy from H₂, from charge +2 to +1, for each H and with electrons at the conduction edge, in eV": {"sites": 21}, "the barrier of the lowest hop found at charge +1 (from H on metal to a hydroxyl), in eV": {"sites": 24}, "log10 of the rate per second of the lowest hop found at charge +1 (from H on metal to a hydroxyl), at 100 °C": {"sites": 24}, "log10 of the rate per second of the lowest hop found at charge +1 (from H on metal to a hydroxyl), at 250 °C": {"sites": 24}, "log10 of the rate per second of the lowest hop found at charge +1 (from H on metal to a hydroxyl), at 400 °C": {"sites": 24}, "the barrier of the lowest hop found at charge +1 (H moves among the metals), in eV": {"sites": 22}, "log10 of the rate per second of the lowest hop found at charge +1 (H moves among the metals), at 100 °C": {"sites": 21}, "log10 of the rate per second of the lowest hop found at charge +1 (H moves among the metals), at 250 °C": {"sites": 21}, "log10 of the rate per second of the lowest hop found at charge +1 (H moves among the metals), at 400 °C": {"sites": 21}}